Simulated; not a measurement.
{"formula": "MnN2S2", "space_group": "P-1", "property": "a calculation that gave no result", "of": {"calculation": "harmonic phonons", "settings": {"functional": "r2SCAN", "listed": true}}, "method": {"name": "harmonic phonons, for the crystal as relaxed in r²SCAN+rVV10", "program": "dft"}, "notes": ["The remaining notes are on the crystal's structure and ground state.", "The crystal's structure is within 0.1 Å of space group C2/m.", "Without a U, the gap in r²SCAN+rVV10 of a compound with moments on an open d shell can be several times too narrow.", "r²SCAN+rVV10 can choose the wrong magnetic order, or give one to a crystal that really has none."], "caution": "The crystal's structure or ground state is in some doubt; see the notes after the results.", "structure": {"cell": {"a": 3.358, "b": 5.767, "c": 9.61, "alpha": 88.12, "beta": 85.89, "gamma": 89.88}, "sites": [["Mn", "2i", 0.25, 0.246, 0.0006], ["N", "2i", 0.1961, 0.2359, 0.4501], ["N", "2i", 0.3038, 0.2654, 0.5528], ["S", "2i", 0.2226, 0.5771, 0.135], ["S", "2i", 0.2782, 0.9231, 0.8601]], "relaxed_in": "r²SCAN+rVV10", "starting_structure": "a calculated one from the Alexandria database"}, "ground_state": {"method": "r²SCAN+rVV10", "program": "dft", "energy_above_hull_meV_per_atom": 17, "magnetic_order": "antiferromagnetic"}, "notes_on_the_results": {"notes": ["The script that sets up and analyses its runs stopped with an error, which tells nothing about the crystal or the program.", "The remaining notes are on the crystal's structure and ground state.", "The crystal's relaxation began in space group C2/m with 5 atoms in the primitive cell, and didn't keep that symmetry.", "A non-collinear magnetic order, of which none was calculated, is likely to be lower."]}, "run_times": {"this_calculation": ["r²SCAN+rVV10 single point, 136 runs (spin-polarised): from 15 s (20 atoms, 144 k-points) to 69 s (40 atoms, 72 k-points) on 16 vCPUs (AMD EPYC), summing to 1.7 h.", "PBEsol+U single point, 12 runs (20 atoms, spin-polarised): from 12 s (12 k-points, light settings) to 22 s (24 k-points) on 4 vCPUs (AMD EPYC), summing to 3.3 min.", "PBEsol+U single point (20 atoms, 96 k-points, spin-polarised): 21 s on 16 vCPUs (AMD EPYC).", "PBEsol+U search for the lowest filling of the orbitals, 2 runs (20 atoms, spin-polarised, light settings): 17 s (6 k-points) and 29 s (12 k-points) on 4 vCPUs (AMD EPYC).", "PBEsol+U relaxation, 3 runs (20 atoms, spin-polarised): from 13 s (72 k-points, 2 steps) to 99 s (60 k-points, 24 steps) on 16 vCPUs (AMD EPYC), summing to 2.2 min.", "PBEsol+U single point with band energies, 3 runs (20 atoms, 72 k-points, spin-polarised): from 27 s (bands at 30 k-points) to 37 s (bands at 170 k-points) on 16 vCPUs (AMD EPYC), summing to 95 s.", "PBEsol+U DFPT permittivity and Born charges with their ground state (20 atoms, 72 k-points, further k-points of its own for the field's response, spin-polarised): 5.3 min on 16 vCPUs (AMD EPYC).", "Together these used 31 vCPU-hours."]}}